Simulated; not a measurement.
{"formula": "YRhZn", "space_group": "P-62m", "property": "optical response and colour of a metal", "method": {"name": "r²SCAN", "program": "dft", "known_error": "In our tests on 21 metals, its reflectance near 633 nm missed the measured one by 4 percentage points in the median, but by 19 to 28 in copper, TiN and AuAl₂, and in an earlier test by 38 in VN."}, "notes": ["The spectrum is that of independent particles, without local fields or spin–orbit coupling. The free electrons' damping isn't calculated, but taken as 0.1 eV. The transitions between bands are smeared by 0.1 eV, and their lifetimes, which would smooth peaks and dips, are left out.", "A reflectance is a flat surface's at normal incidence, and the colour is that of its mirror reflection in daylight. They and ε are means over polarisations. The film is free-standing and has that mean ε, and the sunlight is AM1.5G. The sphere is far smaller than the wavelength, and a value for a range is a mean over photon energy. The dip is the lowest clear local minimum from 390 to 750 nm, and its place is only rough.", "The lowest plasmon is taken as the first energy at which ε₁ rises through zero with an ε₂ under 2, or under 5 if that zero is sharp. The strongest peak of energy loss can lie far higher. Over 8 eV ε₁ often grazes zero, so the plasmon can be many eV wide, and another zero could have counted. Its energy hasn't been tested against measurement."], "caution": "The crystal's structure or ground state is in some doubt; see the notes after the results.", "values": {"unscreened_plasma_energy_of_free_electrons_eV": 3.79, "least_unscreened_plasma_energy_over_polarisations_eV": 3.63, "polarisation_of_plasmon_and_onset": "along c", "lowest_plasmon_eV": 13.37, "interband_onset_eV": null, "reflectance_percent": {"450 nm": 58, "550 nm": 56, "633 nm": 54, "650 nm": 55}, "permittivity_at_633_nm": {"ε1": -0.8, "ε2": 18}, "dip_in_reflectance": {"wavelength_nm": 620, "reflectance_percent": 54}, "interband_ε2": {"0.5 eV": 72, "0.75 eV": 39, "1 eV": 47, "1.25 eV": 39, "1.5 eV": 26, "2 eV": 19, "3 eV": 13, "5 eV": 7.2}, "plasmonic_quality_−ε1/ε2_at_633_nm": 0.04, "colour_CIELAB": {"L*": 80, "a*": -1, "b*": -2, "C*": 2}, "sunlight_absorbed_by_an_opaque_piece_percent": 38, "daylight_through_a_10_nm_film_percent": 21, "width_of_hyperbolic_range_eV": 0.0, "absorption_of_a_small_sphere_in_water_um2_per_um3": {"400 to 700 nm": 15, "700 to 1350 nm": 4.7}, "mean_interband_ε2_from_800_to_2500_nm": 43}, "structure": {"cell": {"a": 7.076, "c": 3.888}, "sites": [["Y", "3f", 0.4079, 0, 0], ["Rh", "1a", 0, 0, 0], ["Rh", "2d", "1/3", "2/3", 0.5], ["Zn", "3g", 0.7554, 0, 0.5]], "relaxed_in": "r²SCAN", "starting_structure": "a calculated one from the Open Quantum Materials Database"}, "ground_state": {"method": "r²SCAN", "program": "dft", "energy_above_hull_meV_per_atom": 16, "magnetic_order": "none"}, "notes_on_the_results": {"notes": ["The free electrons' plasma energy is 3.79 eV (3.6 across c and 4.1 along c). The plasmon is given for light polarised along c, where the crystal conducts best. That polarisation's ε₁ first rises through zero at 1.23 eV, but with an ε₂ of 29 that is too damped to count as a plasmon. The lowest zero that is sharp, or has little loss, is the plasmon at 13.37 eV.", "Up to 8 eV, the mean ε₂ of the transitions between bands has a local peak of 7.7 at 5.1 eV. For light polarised along c, the ε₂ of the transitions between bands is already over 1 at 0.3 eV, the lowest energy that is looked at, so no onset is given. A clear window, in which it stays under 1 just above the plasmon, is looked for only where the plasmon lies under 5 eV.", "At 633 nm, by axis, ε is −3.2 + 17i across c and 4.0 + 21i along c. Depending on the polarisation, it reflects 55% across c and 52% along c, a contrast of 3 points.", "Between 0.5 and 5 eV, a small sphere of it in water absorbs with its most prominent peak at 4.16 eV, where its cross-section for each volume is 83 μm² per μm³ and ε is −3.0 + 5.3i for the polarisation that absorbs most. The sphere's plasmon needs ε₁ near −3.5 and a small ε₂.", "From 1.70 eV to 2.27 eV, ε₁ is negative for one polarisation and positive for another, and that is the widest of several such stretches. But to count as hyperbolic it has to be larger in size than ε₂ in both, and no such range is 0.05 eV wide. Within that stretch it comes nearest at 1.96 eV, where ε is −3.2 + 17i across c and 4.1 + 21i along c.", "The remaining notes are on the crystal's structure and ground state.", "The crystal lies 16 meV per atom above another structure of this formula, one from the Materials Project in space group Pnma."]}, "run_times": {"this_property": ["r²SCAN single point with independent-particle optics (9 atoms, 396 k-points, 142 bands, k·p interpolation between the k-points): 2.2 min on 4 vCPUs (Intel Xeon)."]}}